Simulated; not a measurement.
{"title": "Sn (adatom) + Si (top layer) → Sn (top layer) + Si (adatom), on Si(001)-2×1, strained by −3.0% in its plane, with its path", "sort": "an adatom's exchange into the top layer", "process": "epitaxy on Si from the vapour, or its doping, pretreatment or contamination", "equation": "Sn (adatom) + Si (top layer) → Sn (top layer) + Si (adatom)", "surface": "Si(001)-2×1, strained by −3.0% in its plane: rows of dimers, eight to a cell. It is clean. Before the step it holds one adatom, in the lowest place that was found outside the top layer. The displaced atom ends wherever the lowest path that was found leaves it, which needn't be its own lowest place.", "series": [{"series": "an adatom's exchange into the top layer, as the dopant changes (crystal: Si; face: (001)-2×1; cover: none; strain: strained by −3.0% in its plane)", "what_changes": "the dopant", "here": "Sn"}, {"series": "an adatom's exchange into the top layer, as the strain changes (dopant: Sn; crystal: Si; face: (001)-2×1; cover: none)", "what_changes": "the strain", "here": "strained by −3.0% in its plane"}], "method": {"slab": "The slab has 7 atomic layers, and was built, before its strain, at the bulk's r²SCAN+rVV10 lattice constants. Its lowest two layers are held, as is the underside's ending of H. The top's reconstruction and cover were chosen, and weren't tested against others. For this record DFT relaxed all but the 64 held atoms of the slab's 145 (SnSi₁₁₂H₃₂), in a periodic cell of 14.91 by 14.91 Å at 90° (2.22 nm²) that is 25 Å high.", "dft": "Plane-wave PAW DFT in our DFT code, with a cutoff of 510 eV (around which the plane waves fade out), the single k-point (0.25, 0.25), Gaussian smearing of 0.02 eV and a dipole correction. Structures were converged on r²SCAN+rVV10's own forces, to 0.03 eV/Å unless a doubt says otherwise, by our optimiser, in which a learned potential only chooses the next point. Each energy is then a single point with a search for lower electronic states, magnetic ones included. The values in HSE06-D3(BJ), rev-vdW-DF2 and RPBE are such single points on r²SCAN+rVV10's structures, and not those methods' own minima or saddles. RPBE has no dispersion term, so can put a state that dispersion binds, as it does a large adsorbed molecule, far too high.", "search": "Paths were searched with the potential PET-MAD (PET-MAD-S 1.6, learned from r²SCAN without spin), with D3(BJ) added. It relaxed 30 chains of images to 5 given ends, and found 27 paths, repeats included. 7 of the lowest paths were then tried in DFT. The record gives one that runs downhill from the gas if there is one, and otherwise the lowest, preferring those without side reactions. Each saddle has a negative curvature in DFT, and was followed down on both sides. A lower path, or another reaction altogether, may exist.", "zero_point_terms": "They are harmonic, from the vibrations of 6 atoms at and around the reacting bonds, with all the others held. Each is for r²SCAN+rVV10's own states, and needn't suit a method whose value is between others. ", "warnings": "The optimiser's points go through the program's interface for dynamics, which can warn of a trajectory's energy whenever the search jumps to an unrelated structure. A real change of electronic state at a given structure shows against its single point, and is then listed as a doubt."}, "known_errors": ["This sort of step hasn't been checked against measurements. Where 17 of our saddles' energies from the gas were set against experiments, mostly for small molecules on silicon and metals, r²SCAN+rVV10 was off by 0.38 eV on average (70% of their mean size), and too low in 16. On the same structures the error was 0.30 eV (55%) in rev-vdW-DF2, 0.28 eV (51%) in RPBE.", "In 94 random steps of this kind, a second search with two to four times the tries found a path more than 0.1 eV lower, or one with no barrier, in 6, where barriers averaged 1.0 eV. Six slower ones hadn't ended, and neither search can find a mechanism that wasn't among its routes.", "On our structures, mostly of non-metals, VASP's single points repeated 133 of r²SCAN+rVV10's barriers to 0.008 eV on average (1% of their mean size), and 159 reaction energies to 0.012 eV (1%). A finer k-mesh moved such values by under 0.01 eV on average (under 1%), and by 0.17 eV at most.", "Energies are electronic ones, extrapolated to no smearing, with no zero-point, thermal or entropy terms and no spin–orbit coupling. They hold for this slab and coverage, and the slab's size wasn't varied for this case."], "doubts": ["Some of these results are doubtful; see the notes after them."], "reacting_bonds": {"site_and_mechanism": "the Sn adatom takes a top Si atom's place, and pushes it out onto the surface"}, "outcome": "4 saddles were found on the path.", "values": [{"quantity": "barrier", "definition": "The energy of saddle 4 less that of the surface before the step. It's the path's largest rise from a minimum to a later saddle.", "eV": {"r²SCAN+rVV10": 1.57, "HSE06-D3(BJ)": 1.65, "rev-vdW-DF2": 1.41, "RPBE": 1.51}, "agreement": "The slab's 3 methods with dispersion span 0.24 eV, or 15% of r²SCAN+rVV10's value.", "zero_point_term_to_add_eV": {"r²SCAN+rVV10": -0.03}}, {"quantity": "reverse barrier", "definition": "The energy of saddle 4 less that of the path's end. It's the largest such rise on the way back from the path's end.", "eV": {"r²SCAN+rVV10": 0.98, "HSE06-D3(BJ)": 1.02, "rev-vdW-DF2": 0.82, "RPBE": 0.85}, "agreement": "The slab's 3 methods with dispersion span 0.20 eV, or 20% of r²SCAN+rVV10's value.", "zero_point_term_to_add_eV": {"r²SCAN+rVV10": -0.02}}, {"quantity": "reaction energy", "definition": "The energy of the path's end less that of the surface before the step. It's negative where the step releases energy. The product is the minimum in which this path ends, and may not be the lowest.", "eV": {"r²SCAN+rVV10": 0.59, "HSE06-D3(BJ)": 0.64, "rev-vdW-DF2": 0.59, "RPBE": 0.66}, "agreement": "The slab's 3 methods with dispersion agree on the sign, and span 0.05 eV, or 8% of r²SCAN+rVV10's value. RPBE, without dispersion, has the same sign as r²SCAN+rVV10.", "zero_point_term_to_add_eV": {"r²SCAN+rVV10": 0.0}}, {"quantity": "reaction energy to the lowest product found", "definition": "The same equation's energy, to the lowest product of a separate search over sites and conformers, which a learned potential proposed and DFT relaxed. No path to that product was calculated. This case's series take this value. In it Si12 is bonded to Si9, Si13 and Si25; Sn145 is bonded to Si28, Si24 and Si11.", "eV": {"r²SCAN+rVV10": 0.26, "HSE06-D3(BJ)": 0.28, "rev-vdW-DF2": 0.29, "RPBE": 0.32}, "agreement": "The slab's 3 methods with dispersion agree on the sign, and span 0.03 eV, or 12% of r²SCAN+rVV10's value. RPBE, without dispersion, has the same sign as r²SCAN+rVV10."}], "rate_constants": {"about": "log₁₀ of rates in s⁻¹ over one saddle at one site, by harmonic transition-state theory. Each takes its method's energies, and r²SCAN+rVV10's quantum vibrations of the atoms that the zero-point terms cover, with those under 50 cm⁻¹ raised to that. The spread is that of the methods with dispersion. It isn't the whole error, since tunnelling, other paths, anharmonic motion and the other atoms' entropy are left out. None is given where a barrier is too low for the theory, or from a molecule that the method binds by under 3kT. They haven't been checked against measurements, and aren't rates of growth or etching.", "tables": [{"of": "From the surface before the step over saddle 4. ", "rates": [{"celsius": 400, "log10_per_second": {"r²SCAN+rVV10": 1.1, "HSE06-D3(BJ)": 0.5, "rev-vdW-DF2": 2.2, "RPBE": 1.5}, "spread_in_decades": 1.7}, {"celsius": 600, "log10_per_second": {"r²SCAN+rVV10": 3.7, "HSE06-D3(BJ)": 3.3, "rev-vdW-DF2": 4.7, "RPBE": 4.1}, "spread_in_decades": 1.4}, {"celsius": 800, "log10_per_second": {"r²SCAN+rVV10": 5.4, "HSE06-D3(BJ)": 5.1, "rev-vdW-DF2": 6.2, "RPBE": 5.7}, "spread_in_decades": 1.1}, {"celsius": 1000, "log10_per_second": {"r²SCAN+rVV10": 6.6, "HSE06-D3(BJ)": 6.3, "rev-vdW-DF2": 7.2, "RPBE": 6.8}, "spread_in_decades": 0.9}]}, {"of": "Backwards from the path's end over saddle 4. ", "rates": [{"celsius": 400, "log10_per_second": {"r²SCAN+rVV10": 5.7, "HSE06-D3(BJ)": 5.4, "rev-vdW-DF2": 6.9, "RPBE": 6.7}, "spread_in_decades": 1.5}, {"celsius": 600, "log10_per_second": {"r²SCAN+rVV10": 7.3, "HSE06-D3(BJ)": 7.2, "rev-vdW-DF2": 8.3, "RPBE": 8.1}, "spread_in_decades": 1.1}, {"celsius": 800, "log10_per_second": {"r²SCAN+rVV10": 8.4, "HSE06-D3(BJ)": 8.2, "rev-vdW-DF2": 9.2, "RPBE": 9.0}, "spread_in_decades": 1.0}, {"celsius": 1000, "log10_per_second": {"r²SCAN+rVV10": 9.1, "HSE06-D3(BJ)": 9.0, "rev-vdW-DF2": 9.8, "RPBE": 9.7}, "spread_in_decades": 0.8}]}]}, "notes": ["Where two minima follow each other on the path, the saddle between them wasn't located. They can differ in conformation or in bonding.", "HSE06-D3(BJ)'s values are less sure, since the program warned of the surface before the step, saddle 1, saddle 2, saddle 3, saddle 4 and the path's end (dispersion reference change)."], "states": {"about": "All of these are r²SCAN+rVV10's, unless a key names another method. An atom's number is its place in the cell, and a bonded neighbour is any atom within about 1.3 times the sum of the covalent radii, which at a saddle can be a mere contact. Energies count from the surface before the step, with any arriving gas far away. An imaginary wavenumber is from DFT's curvature along a direction that the optimiser's model gave, so its size is a lower limit. Bader's charges are left out where their basins were doubtful, and on a slab with covalent bonds between like atoms, where their signs can mislead. Löwdin's are on another scale, and are too positive by the electrons that their orbitals miss, as their mean shows. Atoms' moments are Hirshfeld's. A slab's gap and edges are those of the whole thin slab at its k-points, surface states and underside included, so they aren't the material's own. Those points omit Γ, so they can overstate even the slab's gap, and serve only to compare states. The dipole is the whole cell's, and is positive where its positive end is on top.", "in_order": [{"state": "the surface before the step", "is": "a minimum", "energy_eV": 0.0, "bonded_neighbours_Å": {"Si8": "Si20 2.36, Si24 2.40, Si7 2.43, Sn145 2.63", "Sn145": "Si8 2.63, Si12 2.71, Si24 2.81"}, "loewdin_charges_e": {"Si8": 0.01, "Sn145": 0.26, "mean of all atoms": 0.04}, "gap_eV": {"r²SCAN+rVV10": 0.71, "HSE06-D3(BJ)": 1.07}, "band_edges_from_the_vacuum_eV": {"r²SCAN+rVV10": {"highest_filled": -5.18, "lowest_empty": -4.47}, "HSE06-D3(BJ)": {"highest_filled": -5.32, "lowest_empty": -4.25}}, "dipole_e_Å": -0.11}, {"state": "the path's start", "is": "a minimum", "energy_eV": 0.0}, {"state": "saddle 1", "is": "a saddle", "energy_eV": 0.38, "imaginary_wavenumber_per_cm": 43, "bonded_neighbours_Å": {"Si8": "Si24 2.31, Si20 2.35, Si7 2.46, Sn145 2.65", "Sn145": "Si8 2.65, Si12 2.80"}, "loewdin_charges_e": {"Si8": -0.06, "Sn145": 0.34, "mean of all atoms": 0.04}, "gap_eV": {"r²SCAN+rVV10": 0.65, "HSE06-D3(BJ)": 1.03}, "dipole_e_Å": -0.05, "other_bonds_since_the_reactants": "Si24–Sn145 parted"}, {"state": "intermediate 1", "is": "a minimum", "energy_eV": 0.08, "other_bonds_since_the_reactants": "Si7–Sn145 formed, and Si24–Sn145 parted"}, {"state": "saddle 2", "is": "a saddle", "energy_eV": 1.31, "imaginary_wavenumber_per_cm": 109, "bonded_neighbours_Å": {"Si8": "Si20 2.35, Si24 2.41, Sn145 2.62", "Sn145": "Si8 2.62, Si7 2.70, Si12 2.80, Si24 2.92"}, "loewdin_charges_e": {"Si8": -0.07, "Sn145": 0.31, "mean of all atoms": 0.04}, "moments_muB": {"cell": 0.0, "Si8": -0.11}, "gap_eV": {"r²SCAN+rVV10": 0.29, "HSE06-D3(BJ)": 0.49}, "dipole_e_Å": -0.12, "other_bonds_since_the_reactants": "Si7–Sn145 formed, and Si7–Si8 parted"}, {"state": "intermediate 2", "is": "a minimum", "energy_eV": 0.99, "other_bonds_since_the_reactants": "Si7–Sn145 and Si20–Sn145 formed, and Si7–Si8 and Si12–Sn145 parted"}, {"state": "saddle 3", "is": "a saddle", "energy_eV": 1.42, "imaginary_wavenumber_per_cm": 142, "bonded_neighbours_Å": {"Si8": "Si24 2.40, Sn145 2.45", "Sn145": "Si8 2.45, Si7 2.56, Si20 2.72, Si24 2.99"}, "loewdin_charges_e": {"Si8": 0.08, "Sn145": 0.38, "mean of all atoms": 0.04}, "gap_eV": {"r²SCAN+rVV10": 0.85, "HSE06-D3(BJ)": 1.25}, "dipole_e_Å": -0.18, "other_bonds_since_the_reactants": "Si7–Sn145 and Si20–Sn145 formed, and Si7–Si8, Si8–Si20 and Si12–Sn145 parted"}, {"state": "intermediate 3", "is": "a minimum", "energy_eV": 0.56, "other_bonds_since_the_reactants": "Si7–Sn145, Si8–Si12 and Si20–Sn145 formed, and Si7–Si8, Si8–Si20 and Si12–Sn145 parted"}, {"state": "saddle 4", "is": "a saddle", "energy_eV": 1.57, "imaginary_wavenumber_per_cm": 16, "bonded_neighbours_Å": {"Si8": "Si5 2.43, Si21 2.77, Sn145 2.73", "Sn145": "Si20 2.57, Si24 2.60, Si8 2.73, Si7 2.89"}, "loewdin_charges_e": {"Si8": 0.07, "Sn145": 0.12, "mean of all atoms": 0.04}, "gap_eV": {"r²SCAN+rVV10": 0.48, "HSE06-D3(BJ)": 0.81}, "dipole_e_Å": -0.22, "other_bonds_since_the_reactants": "Si5–Si8, Si7–Sn145, Si8–Si21 and Si20–Sn145 formed, and Si7–Si8, Si8–Si20, Si8–Si24 and Si12–Sn145 parted"}, {"state": "intermediate 4", "is": "a minimum", "energy_eV": 1.57, "other_bonds_since_the_reactants": "Si5–Si8, Si7–Sn145, Si8–Si21 and Si20–Sn145 formed, and Si7–Si8, Si8–Si20, Si8–Si24 and Si12–Sn145 parted"}, {"state": "the path's end", "is": "a minimum", "energy_eV": 0.59, "bonded_neighbours_Å": {"Si8": "Si9 2.34, Si5 2.38, Si21 2.40", "Sn145": "Si7 2.63, Si24 2.65, Si20 2.66"}, "loewdin_charges_e": {"Si8": 0.03, "Sn145": 0.07, "mean of all atoms": 0.04}, "gap_eV": {"r²SCAN+rVV10": 0.62, "HSE06-D3(BJ)": 1.01}, "dipole_e_Å": -0.2, "other_bonds_since_the_reactants": "Si5–Si8, Si7–Sn145, Si8–Si9, Si8–Si21 and Si20–Sn145 formed, and Si7–Si8, Si8–Si20, Si8–Si24, Si8–Sn145 and Si12–Sn145 parted"}]}, "structures": {"about": "Positions in Å of the reacting groups and the atoms that hold them, with the vacuum along +z. The slab is periodic in its plane, so two bonded atoms may be printed a cell apart. The minima and saddles are r²SCAN+rVV10's.", "the path's start": "Si5 15.41 3.75 15.50; Si7 7.97 3.75 15.55; Si8 10.38 3.81 15.22; Si9 15.88 7.46 14.71; Si12 10.57 7.38 15.30; Si20 11.07 1.88 14.06; Si21 14.97 5.48 13.95; Si24 11.07 5.60 13.78; Sn145 12.10 5.42 16.40", "saddle 1": "Si5 15.43 3.73 15.51; Si7 8.06 3.84 15.53; Si8 10.49 3.82 15.14; Si9 15.90 7.45 14.71; Si12 10.58 7.28 15.26; Si20 11.09 1.83 14.05; Si21 14.98 5.48 13.97; Si24 11.03 5.57 13.72; Sn145 11.04 5.36 17.23", "saddle 2": "Si5 15.39 3.71 15.50; Si7 7.49 3.96 15.57; Si8 11.95 3.69 15.26; Si9 15.91 7.44 14.71; Si12 10.44 7.28 15.25; Si20 11.17 1.86 14.02; Si21 14.97 5.47 13.98; Si24 11.09 5.46 13.87; Sn145 9.90 4.81 16.45", "saddle 3": "Si5 15.45 3.77 15.50; Si7 7.26 3.60 15.54; Si8 12.14 4.46 15.70; Si9 15.90 7.48 14.71; Si12 10.74 7.45 15.46; Si20 11.06 1.86 14.05; Si21 14.99 5.51 13.95; Si24 11.15 5.71 13.91; Sn145 9.82 3.67 15.66", "saddle 4": "Si5 15.28 3.65 15.28; Si7 8.09 3.77 15.67; Si8 13.38 4.92 16.11; Si9 15.86 7.43 14.74; Si12 10.71 7.48 15.50; Si20 11.14 1.72 13.97; Si21 14.89 5.53 13.87; Si24 11.12 5.77 13.92; Sn145 10.98 3.74 15.54", "the path's end": "Si5 15.58 3.86 15.28; Si7 8.62 3.71 14.82; Si8 14.33 5.73 16.04; Si9 15.82 7.32 15.20; Si12 10.76 7.44 15.47; Si20 11.09 1.83 14.02; Si21 14.95 5.58 13.73; Si24 11.16 5.63 14.00; Sn145 11.04 3.76 15.86"}, "notes_on_the_results": {"doubts": ["The program warned of the lowest product in HSE06-D3(BJ) (dispersion reference change)."]}, "run_times": ["relaxations with the learned potential PET-MAD and D3(BJ), 5 runs (145 atoms): 60 to 161 s each on 8 vCPUs (AMD EPYC, Intel Xeon).", "r²SCAN+rVV10 relaxation in our DFT code, with the learned potential PET-MAD choosing the steps, 8 runs (145 atoms): 47 to 121 s each on 16 vCPUs (AMD EPYC, Intel Xeon).", "r²SCAN+rVV10 single point in our DFT code, with a search for lower electronic states, 28 runs (145 atoms): 146 to 479 s each on 16 vCPUs (AMD EPYC, Intel Xeon).", "search for the step's paths with the learned potential PET-MAD and D3(BJ) (145 atoms): 6,693 s on 16 vCPUs (AMD EPYC).", "r²SCAN+rVV10 search for saddles and their ends in our DFT code, with the learned potential PET-MAD choosing the steps, 2 runs (145 atoms): 8,095 to 24,382 s each on 16 vCPUs (AMD EPYC).", "rev-vdW-DF2 single point in our DFT code, with a search for lower electronic states, 2 runs (145 atoms): 88 to 115 s each on 16 vCPUs (AMD EPYC).", "RPBE single point in our DFT code, with a search for lower electronic states, 2 runs (145 atoms): 54 to 69 s each on 16 vCPUs (AMD EPYC).", "HSE06-D3(BJ) single point in our DFT code, with a search for lower electronic states, 2 runs (145 atoms): 18 to 20 s each on one H200.", "rev-vdW-DF2 single points on 5 structures in our DFT code, with a search for lower electronic states (145 atoms): 851 s on 16 vCPUs (AMD EPYC).", "RPBE single points on 5 structures in our DFT code, with a search for lower electronic states (145 atoms): 431 s on 16 vCPUs (AMD EPYC).", "HSE06-D3(BJ) single points on 5 structures in our DFT code, with a search for lower electronic states (145 atoms): 117 s on one H200.", "r²SCAN+rVV10 force constants by finite differences in our DFT code, 6 runs (145 atoms): 412 to 2,633 s each on 16 vCPUs (AMD EPYC, Intel Xeon)."]}